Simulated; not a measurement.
{"step": "HI* → H* + I*", "covered_by": "I*, 10 in the cell, or 6.5 a nm²", "face": "TaSi₂(10-12)", "about": "Part of a network of reactions for the thermal atomic layer deposition of TaSi2 on itself. The slab was cut from the crystal at rev-vdW-DF2's lattice (a = 4.800, c = 6.586 Å), and is 7.6 Å thick, with its lowest 52% of atoms held and Si outermost. In rev-vdW-DF2 it had the lowest surface energy of 24 endings of 6 low-index faces that aren't polar, each in its smallest cell, at chemical potentials midway between those of the film's equilibria with its two neighbouring solids. In rev-vdW-DF2's tests of this slab with Cl, CO and an adatom, a finer k-mesh than the energies' moved an energy of adsorption by up to 0.009 eV (0.6%), a wider cell (where the site was the same) by 0.01 eV (0.7%), and more held layers by 0.06 eV (3.8%), where the percentages are of those energies' mean size.", "method": "Plane-wave PAW DFT in our DFT code. rev-vdW-DF2 made the structures and vibrations, from starts that learned potentials proposed, and r²SCAN+rVV10, optB88-vdW and RPBE are single points on those structures. optB88-vdW is close kin to rev-vdW-DF2, so their agreement shows little. RPBE has no dispersion, so it binds large fragments too weakly, to the slab and to each other. A star marks what is adsorbed. Energies are electronic, with no zero-point energy unless they say so. PET-MAD ran with D3 dispersion. The slab is Ta27Si60, with its lowest 45 atoms held, in a cell of 1.53 nm² by 27.5 Å, with a dipole correction. Its k-mesh is 2×2 shifted for structures and 3×3 shifted for energies, which are extrapolated from a Gaussian smearing of 0.2 eV. Each energy had a search for lower electronic states. rev-vdW-DF2's also tested for a magnet, and the other methods have spin only where it found one. In a bond or a structure the slab's atoms are marked (s) and the layer's (l), and z is from the slab's highest atom under the layer alone. Atoms count as bonded within 1.22 times the sum of their covalent radii plus 0.1 Å, and hollows of different stacking aren't told apart. Wavenumbers are with the slab held still, so by the reduced mass the stretch of a bond to one of its atoms is too low, by up to about half where that atom is much the lighter. The layer is held still too, so the stretch of a heavy atom's bond to one of its light atoms can be several times too low. The layer's copies are spectators, and whatever the equation names is added to them. Every structure has that same count, which stay whole on the slab but are arranged anew, and its energy is taken against the layer alone, as its own search arranged it, which needn't be the lowest way. What is added can squeeze the spectators into the rest of a small cell, which can cost more than on a wide face at this coverage. Only a metal atom that is added, bare or in a complex, may bond to spectators, and not if one of its ligands is their like. Any other bond to one counts as another species, and so as another step. Whether such a layer would form, or last at a process's temperature, isn't tested here. Each reactant and product is at its lowest found, in a cell of its own with the whole layer.", "the_layer_alone_in_rev-vdW-DF2": {"copies_by_their_bonds": {"I to 1 Si and 1 Ta": 5, "I to 1 Si": 4, "I to 1 Ta": 1}, "it_rebuilds_the_face": "It moves atoms of the slab by up to about 0.8 Å."}, "search": "The learned potential PET-MAD began 18 scans and 40 guesses with the bonds half made, tried tops in 112 further arrangements of the spectators, and refined the lowest. DFT tried 3 of its lowest paths, and a lower one may exist. Moves between sites, of the spectators too, are taken to be faster than the step.", "known_errors": ["Against 15 barriers of small molecules on Ru, Rh, Ir and NiAl, derived from measurements (three are those of functionals that match molecular beams, one of them RPBE), the mean absolute error was 0.41 eV (46% of the mean size) in rev-vdW-DF2, 0.50 (55%) in r²SCAN+rVV10, 0.35 (39%) in optB88-vdW and 0.16 (18%) in RPBE. On average rev-vdW-DF2 put the 7 from the gas 0.56 eV (77%) too low, the 5 splittings on the surface 0.29 eV (31%) too low and the 3 recombinations 0.28 eV (22%) too high. In rev-vdW-DF2, 29 differences between them of over 0.2 eV (0.87 on average) were 58% off, and 86% had the right sign. So rev-vdW-DF2 missed our pass mark (0.2 eV and 25%, with differences under 50% off and 85% right in sign). RPBE met it. Trends between faces are barely tested. No measured case had a halogen, a precursor or a large ligand, or was on Mo or a silicide.", "That check is of clean faces. Among spectators only two values were checked, water's binding among O on Ru and CO's barrier to burning among O on Rh (with 0.44 of a layer, against the measured 0.5), and the mean absolute error was 0.18 eV (20% of the mean size) in rev-vdW-DF2, 0.33 (37%) in r²SCAN+rVV10, 0.18 (21%) in optB88-vdW and 0.27 (30%) in RPBE. These are too few for a pass.", "A lower arrangement may exist. A fragment that is no step's reactant has seldom had such a start.", "Of 161 random states and tops on covered faces, a search twice as long from another seed found one lower by over 0.1 eV for 29 (18%), by 1.12 eV at most, and only a higher one for 25. It found one for 1 of the 2 that had none.", "In 14 random cases with no spin in the narrower cells, VASP's r²SCAN+rVV10 gave the saddles' heights over their two ends within 0.008 eV of this program's on average (1.0% of their mean size), and 0.04 eV at worst."], "outcome": "The top is a saddle that was converged on DFT's forces, with a negative curvature along its mode. DFT relaxations from its two sides gave the structures before and after it. Those could stop at 0.05 eV/Å, so either may be a shelf and no true minimum.", "top_above_the_reactants_eV": {"covered": {"rev-vdW-DF2": 1.05, "r²SCAN+rVV10": 1.29, "optB88-vdW": 1.12, "RPBE": 1.56, "range": "0.51 eV, 41% of their mean size (0.24 eV without RPBE)"}, "clean": {"rev-vdW-DF2": 0.04, "r²SCAN+rVV10": 0.04, "optB88-vdW": 0.05, "RPBE": 0.09}}, "top_above_the_free_molecule_eV": {"covered": {"rev-vdW-DF2": 0.76, "r²SCAN+rVV10": 0.94, "optB88-vdW": 0.81, "RPBE": 1.63, "range": "0.87 eV, 84% of their mean size (0.18 eV without RPBE)", "signs": "agree"}, "clean": {"rev-vdW-DF2": -0.29, "r²SCAN+rVV10": -0.3, "optB88-vdW": -0.33, "RPBE": 0.13}}, "top_above_the_products_eV": {"covered": {"rev-vdW-DF2": 1.05, "r²SCAN+rVV10": 1.11, "optB88-vdW": 0.99, "RPBE": 0.75, "range": "0.36 eV, 37% of their mean size (0.12 eV without RPBE)"}, "clean": {"rev-vdW-DF2": 1.72, "r²SCAN+rVV10": 1.89, "optB88-vdW": 1.67, "RPBE": 1.34}}, "reaction_energy_eV": {"covered": {"rev-vdW-DF2": 0.0, "r²SCAN+rVV10": 0.17, "optB88-vdW": 0.13, "RPBE": 0.81, "range": "0.81 eV, 292% of their mean size (0.17 eV without RPBE)", "signs": "too near zero to tell"}, "clean": {"rev-vdW-DF2": -1.67, "r²SCAN+rVV10": -1.85, "optB88-vdW": -1.62, "RPBE": -1.26}}, "rise_of_the_top_from_the_clean_face_eV": {"rev-vdW-DF2": 1.05, "r²SCAN+rVV10": 1.24, "optB88-vdW": 1.14, "RPBE": 1.5, "range": "0.45 eV, 37% of their mean size (0.19 eV without RPBE)", "signs": "agree"}, "rates": {"about": "By transition-state theory, at kT/h over the highest in free energy of the top and the two sides, with no tunnelling, diffusion or count of equivalent paths. Where two fragments meet, a constant is per site, and is to be multiplied by both coverages. The adsorbate's atoms vibrate harmonically on a rigid slab, with imaginary modes and those under 50 cm⁻¹ raised to that, which understates the entropy of what is loosely bound. They leave out the layer's own vibrations and the entropy of its arrangements.", "°C": [200, 300, 400], "forward": {"rev-vdW-DF2_zero_point_change_to_the_top_eV": -0.04, "rev-vdW-DF2_prefactor_over_the_top_at_300_°C_per_s": "1.6e+12", "log10_rate_constant_per_s": {"rev-vdW-DF2": [1.5, 3.4, 4.7], "r²SCAN+rVV10": [-1.0, 1.3, 2.9], "optB88-vdW": [0.8, 2.8, 4.2], "RPBE": [-3.9, -1.1, 0.9], "range": [5.4, 4.5, 3.8], "range_without_RPBE": [2.5, 2.1, 1.8]}}, "backward": {"rev-vdW-DF2_zero_point_change_to_the_top_eV": -0.08, "rev-vdW-DF2_prefactor_over_the_top_at_300_°C_per_s": "4.7e+13", "log10_rate_constant_per_s": {"rev-vdW-DF2": [3.2, 5.1, 6.4], "r²SCAN+rVV10": [2.6, 4.6, 6.0], "optB88-vdW": [3.9, 5.7, 6.9], "RPBE": [6.4, 7.8, 8.7], "range": [3.8, 3.2, 2.7], "range_without_RPBE": [1.3, 1.1, 0.9]}}, "from_the_gas": {"about": "Of an ideal gas that is trapped at every collision, and then either leaves or takes this step, on 15 sites a nm². It assumes a free way to where the path begins, which may be a ready hole in the layer, so the real chance may be orders of magnitude lower.", "collisions_per_site_and_s_at_10_Pa": [7100.0, 6500.0, 6000.0], "log10_chance_per_collision_if_the_way_in_is_free": {"rev-vdW-DF2": [-10.3, -8.8, -7.8], "r²SCAN+rVV10": [-12.2, -10.4, -9.1], "optB88-vdW": [-10.9, -9.3, -8.1], "RPBE": [-19.6, -16.5, -14.2], "range": [9.3, 7.7, 6.4], "range_without_RPBE": [1.9, 1.6, 1.3]}}}, "in_rev-vdW-DF2": {"apart": {"HI*": "it lies clear of the slab", "H*": "H to 2 Ta", "I*": "I to 1 Si and 2 Ta"}, "along_the_path": {"before": {"eV_against_the_top_on_the_structures_mesh": -0.25, "parting_I1–H2_Å": 1.66, "bonded": "it lies clear of the slab"}, "top": {"eV_against_the_top_on_the_structures_mesh": 0.0, "parting_I1–H2_Å": 2.15, "bonded": "H to 1 Si"}, "after": {"eV_against_the_top_on_the_structures_mesh": -0.69, "parting_I1–H2_Å": 2.93, "bonded": "I to 1 Si; H to 1 Si and 1 Ta"}}, "at_the_top": {"bonds_to_the_slab_Å": {"H2–Si(s)": [1.63]}, "bader_charge_e": -0.66, "bader_charges_e": {"I1": -0.29, "H2": -0.37}, "work_function_eV": {"the_layer_alone": 4.92, "with_it": 5.24}, "wavenumbers_cm-1": "483i 37 56 69 551 1267", "to_the_nearest_spectators_Å": ["I1–I(l) 3.59", "I1–I(l) 3.78", "I1–I(l) 3.83"], "structure_Å": "I1 0.00 0.00 3.22; H2 0.18 0.81 1.24; Si(s) -0.67 0.61 -0.13; I(l) -2.65 -1.93 1.74; I(l) 2.31 2.68 1.90; I(l) -1.58 3.31 2.10"}}, "doubts": ["Some of these results are doubtful; see the notes after them."], "notes_on_the_results": {"doubts": ["HI*, with the layer, moves an atom of the slab by about 0.88 Å, so it doesn't simply lie on the face as that was cut.", "In rev-vdW-DF2 2 of 5 starts of HI* didn't stay as they were. The lowest of those bonded to a spectator, or changed or pushed off one, 0.02 eV below the given state, which may be short-lived.", "H*, with the layer, moves an atom of the slab by about 0.83 Å, so it doesn't simply lie on the face as that was cut.", "I* on the clean face moves an atom of the slab by 1.39 Å, so it doesn't simply lie on the face as that was cut."]}, "run_times": ["a search for a fragment's layers with the learned potential PET-MAD (103 atoms): 1,424 s on 16 vCPUs (AMD EPYC).", "anneals by molecular dynamics, and relaxations with a learned potential, and not DFT (97 atoms): 120 s on one shared H100.", "relaxations with a learned potential, and not DFT (97 atoms): 1 s on one shared H100.", "rev-vdW-DF2 relaxation of a slab in our DFT code, 5 runs (97 atoms): 125 to 403 s each on 16 vCPUs (AMD EPYC, Intel Xeon).", "rev-vdW-DF2 single point on a slab in our DFT code, with a search for lower electronic states, 4 runs (97 to 99 atoms): 62 to 442 s each on 16 vCPUs (AMD EPYC).", "a search for a fragment's poses with the learned potential PET-MAD (89 atoms): 207 s on 16 vCPUs (AMD EPYC).", "a search for a step's saddles with the learned potential PET-MAD, 2 runs (89 to 99 atoms): 1,189 to 2,613 s each on 16 vCPUs (AMD EPYC).", "a search for a fragment's poses among spectators with the learned potential PET-MAD (99 atoms): 335 s on 16 vCPUs (AMD EPYC).", "rev-vdW-DF2 search for a saddle and its ends in our DFT code, with the learned potential PET-MAD choosing the steps (99 atoms): 3,797 s on 16 vCPUs (Intel Xeon).", "r²SCAN+rVV10 single point on a slab in our DFT code, with a search for lower electronic states, 2 runs (97 to 99 atoms): 335 to 576 s each on 16 vCPUs (AMD EPYC, Intel Xeon).", "optB88-vdW single point on a slab in our DFT code, with a search for lower electronic states, 2 runs (97 to 99 atoms): 115 to 301 s each on 16 vCPUs (AMD EPYC, Intel Xeon).", "RPBE single point on a slab in our DFT code, with a search for lower electronic states, 2 runs (97 to 99 atoms): 93 to 198 s each on 16 vCPUs (AMD EPYC, Intel Xeon).", "rev-vdW-DF2 force constants of an adsorbate by finite differences in our DFT code (99 atoms): 805 s on 16 vCPUs (Intel Xeon)."]}